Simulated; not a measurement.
{"formula": "CaTa4O11", "space_group": "P6_322", "property": "spin–orbit splittings at the band edges", "method": {"name": "r²SCAN with spin–orbit coupling", "program": "dft", "known_error": "In our tests on 11 semiconductors with no atom heavier than tellurium, r²SCAN's split-off energies were typically 5% under the measured ones (in Carrier and Wei, arXiv:cond-mat/0403409), while its gaps are usually too narrow, and its spin splittings have had only one test against measurement (Sakano et al., arXiv:1205.3005)."}, "notes": ["The bands, and so the gap, were made self-consistent with spin–orbit coupling, with no atom moved.", "Coordinates of k are in the reciprocal axes of the conventional cell.", "The remaining notes are on the crystal's structure and ground state.", "In a wide-gap oxide of Ti, V, Nb, Ta, Mo or W, the gap in r²SCAN is typically 0 to 15% below the measured edge of absorption, by our tests.", "With spin–orbit coupling a gap in r²SCAN is usually too narrow, so it needn't be nearer the real one than the gap without."], "structure": {"cell": {"a": 6.221, "c": 12.287}, "sites": [["Ca", "2c", "1/3", "2/3", 0.25], ["Ta", "2d", "1/3", "2/3", 0.75], ["Ta", "6g", 0.6415, 0, 0], ["O", "4f", "1/3", "2/3", 0.034], ["O", "6g", 0.2457, 0, 0], ["O", "12i", 0.0545, 0.4343, 0.6557]], "relaxed_in": "r²SCAN", "starting_structure": "a measured one from the Crystallography Open Database"}, "values": {"r²SCAN_gap_without_the_coupling_eV": 4.09, "r²SCAN_gap_with_the_coupling_eV": 3.88, "valence_top_at": "near k = (0, 0, 0.47)", "conduction_bottom_at": "near k = (0.33, 0.33, 0.14)", "valence_spin_splitting_meV": 2, "valence_spin_splitting_coefficient_α_eV_Å": 0.07, "conduction_spin_splitting_meV": 94}, "measured": ["Measured: band gap 4.5 eV (optical transmission).", "Measured: band gap 4.4 eV (powder)."], "ground_state": {"method": "r²SCAN", "program": "dft", "energy_above_hull_meV_per_atom": 0, "magnetic_order": "none"}, "notes_on_the_results": {"notes": ["Without the coupling, neither edge is a threefold level that lies clear of the other bands, so no split-off energy is given.", "Spins at the valence edge: the band's two branches lie 2.2 meV apart. The edge lies 0.016 Å⁻¹ from A, where time reversal makes them meet, and under 1 meV higher than the band there. Near A they part by 2αk, with a linear coefficient α of 0.07 eV Å along [0 0 1] and next to nothing across it. The spins keep mostly to one axis, along [0 0 1]. Their component along it makes up 100% of their squared length, with each direction of k weighted by its splitting squared.", "Spins at the conduction edge: the band's two branches lie 94 meV apart, with their spins along [0 0 1]. The edge is a valley away from the k-points at which time reversal makes them meet, so it has no Rashba coefficient. Of such points the band comes nearest to the edge at L, 141 meV higher, near which its branches part by 2αk, with α of 0.72 eV Å along [0 0 1] and next to nothing across it."]}, "run_times": {"this_property": ["r²SCAN+SOC single point with band energies (32 atoms, 32 k-points, with a search for the band edges): 7.7 min on 16 vCPUs (AMD EPYC)."]}}